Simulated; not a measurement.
{"formula": "Mg3RhPd2", "space_group": "P4/mmm", "property": "relaxed structure and formation energy", "method": {"name": "r²SCAN", "program": "dft", "known_error": "On alloys and other crystals with few anions or none in our tests, it missed measured formation enthalpies by 0.05 eV per atom and volumes by 1.5% on average. Its competing phases and elements may have used any of our builds. Put on one zero, their energies agreed within 0.13 meV per atom in nine of ten, but about one magnetic run in fifty ended in another state."}, "notes": ["A learned potential took the relaxation's first steps, and DFT finished it. No distortion of lower symmetry was looked for, except any that an order of spins or orbitals brings, so the crystal may be unstable against one.", "The hull is built from a list of measured and predicted phases of these elements, in the same method. Most of those were relaxed by a learned potential and then loosely by DFT, which in a few left the potential's cell as it was.", "In our tests the cohesive energies of 22 transition metals missed by 0.4 eV per atom on average, and a compound carries its elements' errors in proportion.", "The states at the Fermi level are averaged over about 0.1 eV.", "A label such as Mg1 counts that element's sites, in the structure's order.", "The formation energy is relative to hcp Mg, fcc Rh and fcc Pd (ferromagnetic in r²SCAN, unlike the real metal; the moments lower that metal by about 10 meV per Pd atom)."], "values": {"formation_energy_eV_per_atom": -0.667, "energy_above_hull_meV_per_atom": 9, "cohesive_energy_eV_per_atom": 3.8, "band_gap_eV": 0.0, "states_at_fermi_level_per_eV_per_atom": 0.27, "unenhanced_sommerfeld_coefficient_mJ_per_K2_per_mol_of_atoms": 0.63, "density_g_per_cm3": 7.03, "volume_Å3_per_atom": 15.31, "magnetic_order": "none", "dimensions_of_bonding": 3, "is_polar": false, "nearest_neighbours_Å": {"Mg–Rh": 2.67, "Mg–Pd": 2.72}, "neighbours": {"Mg1": "8 Pd at 2.72 Å and 6 Mg (4 at 3.15 and 2 at 3.17 Å)", "Mg2": "4 Rh at 2.67 Å, 4 Pd at 2.75 Å and 6 Mg (1 at 2.95, 4 at 3.15 and 1 at 3.17 Å)", "Rh": "8 Mg at 2.67 Å and 2 Pd at 3.08 Å", "Pd": "8 Mg (4 at 2.72 and 4 at 2.75 Å), 1 Rh at 3.08 Å and 5 Pd (1 at 3.12 and 4 at 3.15 Å)"}, "shortest_distances_of_other_pairs_Å": {"Rh–Rh": 3.15}, "lowest_mixture_of_other_formulas": [{"formula": "Mg4RhPd3", "space_group": "R-3m", "share_of_atoms": 0.667, "formation_energy_eV_per_atom": -0.685, "structure_is_from": "Alexandria"}, {"formula": "Mg2RhPd", "space_group": "Fm-3m", "share_of_atoms": 0.333, "formation_energy_eV_per_atom": -0.633, "structure_is_from": "the Materials Project"}], "energy_above_that_mixture_meV_per_atom": 1}, "structure": {"cell": {"a": 3.145, "c": 9.285}, "sites": [["Mg", "1a", 0, 0, 0], ["Mg", "2g", 0, 0, 0.3412], ["Rh", "1d", 0.5, 0.5, 0.5], ["Pd", "2h", 0.5, 0.5, 0.1678]], "relaxed_in": "r²SCAN", "before_relaxation": {"source": "a calculated one from the Alexandria database", "space_group": "P4/mmm", "cell": {"a": 3.169, "c": 9.406}, "sites": [["Mg", "1a", 0, 0, 0], ["Mg", "2g", 0, 0, 0.341], ["Rh", "1d", 0.5, 0.5, 0.5], ["Pd", "2h", 0.5, 0.5, 0.168]]}}, "notes_on_the_results": {"notes": ["The crystal lies 9 meV per atom above another structure of this formula, one built by analogy with a form of Mg₃RhCd₂, in space group Cmmm. That structure has a formation energy of −0.676 eV per atom and 15.3 Å³ per atom, and is listed with 12 atoms in its primitive cell. On its own mesh of k-points, that structure's gap is zero in r²SCAN.", "No lower state came from starting with parallel or opposed spins."]}, "run_times": {"relaxation_and_ground_state": ["The learned potential PET-MAD, first guess at the structure, which DFT may not use (6 atoms): 12 s on 4 vCPUs (AMD EPYC).", "r²SCAN single point, 12 runs: from 5 s (6 atoms, 384 k-points, light settings) to 26 s (12 atoms, 196 k-points, spin-polarised, light settings) on 4 vCPUs (AMD EPYC), summing to 2.3 min.", "r²SCAN relaxation (6 atoms, 392 k-points, 4 steps): 11 s on 4 vCPUs (AMD EPYC).", "r²SCAN single point with band energies (6 atoms, 486 k-points, bands at 234 k-points): 19 s on 4 vCPUs (AMD EPYC).", "Together these used 12 vCPU-minutes."]}}